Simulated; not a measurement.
{"formula": "Ba2Au6AlGe", "space_group": "Immm", "property": "relaxed structure and formation energy", "method": {"name": "r²SCAN", "program": "our DFT code", "known_error": "On alloys and other crystals with few anions or none in our tests, it missed measured formation enthalpies by 0.05 eV per atom and volumes by 1.5% on average. Its competing phases and elements may have used any of our builds. Put on one zero, their energies agreed within 0.13 meV per atom in nine of ten, but about one magnetic run in fifty ended in another state."}, "notes": ["A learned potential took the relaxation's first steps, and DFT finished it. No distortion of lower symmetry was looked for, except any that an order of spins or orbitals brings, so the crystal may be unstable against one.", "The values with spin–orbit coupling rest on a further run, with no atom moved. All the others leave it out. In our tests on six compounds, our DFT code and VASP differed by 0.01 eV per atom on average in the coupling's effect on the formation energy.", "The hull is built from a list of measured and predicted phases of these elements, in the same method. Most of those were relaxed by a learned potential and then loosely by DFT, which in a few left the potential's cell as it was.", "In our tests the cohesive energies of 22 transition metals missed by 0.4 eV per atom on average, and a compound carries its elements' errors in proportion.", "The states at the Fermi level are averaged over about 0.1 eV.", "A label such as Au1 counts that element's sites, in the structure's order.", "The formation energy is relative to bcc Ba, fcc Au, fcc Al and diamond Ge.", "Our list of phases has no other structure of this formula, so none was compared."], "values": {"formation_energy_eV_per_atom": -0.557, "energy_above_hull_meV_per_atom": 91, "cohesive_energy_eV_per_atom": 3.76, "band_gap_eV": 0.0, "states_at_fermi_level_per_eV_per_atom": 0.3, "unenhanced_sommerfeld_coefficient_mJ_per_K2_per_mol_of_atoms": 0.72, "density_g_per_cm3": 10.27, "volume_Å3_per_atom": 25.16, "magnetic_order": "none", "formation_energy_with_spin_orbit_eV_per_atom": -0.544, "band_gap_with_spin_orbit_eV": 0.0, "states_at_fermi_level_with_spin_orbit_per_eV_per_atom": 0.31, "dimensions_of_bonding": 3, "is_polar": false, "nearest_neighbours_Å": {"Au–Al": 2.51, "Au–Ge": 2.54, "Ba–Au": 3.52}, "neighbours": {"Ba": "12 Au at 3.52 to 3.66 Å, 2 Al at 4.12 Å, 2 Ge at 4.12 Å and 1 Ba at 4.35 Å [2 more Ge at 4.58 Å]", "Au1": "1 Al at 2.54 Å, 1 Ge at 2.58 Å (Al–Au–Ge 180°) and 4 Ba (2 at 3.52 and 2 at 3.53 Å)", "Au2": "1 Al at 2.51 Å, 1 Ge at 2.54 Å, 2 Au at 2.81 and 2.86 Å and 4 Ba (2 at 3.57 and 2 at 3.66 Å) [4 more Au at 3.57 to 3.62 Å]", "Al": "6 Au (4 at 2.51 and 2 at 2.54 Å) [octahedron, angles 68 to 112°]", "Ge": "6 Au (4 at 2.54 and 2 at 2.58 Å) [octahedron, angles 69 to 111°]"}, "lowest_mixture_of_other_formulas": [{"formula": "BaAu5Al2", "space_group": "Pnma", "share_of_atoms": 0.4, "formation_energy_eV_per_atom": -0.625, "structure_is_by_analogy": true}, {"formula": "BaAu3Ge", "space_group": "P4/nmm", "share_of_atoms": 0.375, "formation_energy_eV_per_atom": -0.582, "structure_is_by_analogy": true}, {"formula": "BaAu2", "space_group": "P6/mmm", "share_of_atoms": 0.175, "formation_energy_eV_per_atom": -0.816, "structure_is_from": "the Materials Project"}, {"formula": "Ba2AuGe3", "space_group": "Fmmm", "share_of_atoms": 0.05, "formation_energy_eV_per_atom": -0.731, "structure_is_from": "OQMD"}], "energy_above_that_mixture_meV_per_atom": 91}, "structure": {"cell": {"a": 7.005, "b": 7.011, "c": 10.248}, "sites": [["Ba", "4i", 0, 0, 0.212], ["Au", "4j", 0.5, 0, 0.2479], ["Au", "8n", 0.2993, 0.296, 0], ["Al", "2b", 0, 0.5, 0.5], ["Ge", "2d", 0.5, 0, 0.5]], "relaxed_in": "r²SCAN", "before_relaxation": {"source": "a calculated one from the Alexandria database", "space_group": "Immm", "cell": {"a": 7.061, "b": 7.105, "c": 10.354}, "sites": [["Ba", "4i", 0, 0, 0.2132], ["Au", "4j", 0.5, 0, 0.2474], ["Au", "8n", 0.2979, 0.2942, 0], ["Al", "2b", 0, 0.5, 0.5], ["Ge", "2d", 0.5, 0, 0.5]]}}, "notes_on_the_results": {"notes": ["No lower state came from starting with parallel spins."]}, "run_times": {"relaxation_and_ground_state": ["The learned potential PET-MAD, first guess at the structure, which DFT may not use (10 atoms): 9 s on 4 vCPUs (Intel Xeon).", "Our DFT code, r²SCAN single point, 5 runs (10 atoms): from 13 s (5×5×5 k-mesh, light settings) to 42 s (7×7×7 k-mesh) on 4 vCPUs (Intel Xeon), summing to 2.1 min.", "Our DFT code, r²SCAN relaxation, 2 runs (10 atoms): 9 s (7×7×7 k-mesh, 4 steps) and 11 s (144 k-points, 5 steps) on 16 vCPUs (AMD EPYC).", "Our DFT code, r²SCAN single point with band energies (10 atoms, 200 k-points, bands at 152 k-points): 20 s on 16 vCPUs (Intel Xeon).", "Our DFT code, r²SCAN single point with density of states (10 atoms, 4×4×4 k-mesh, 8×8×8 k-mesh for the density of states): 11 s on 16 vCPUs (AMD EPYC).", "Our DFT code, r²SCAN+SOC single point with density of states (10 atoms, 4×4×4 k-mesh, 8×8×8 k-mesh for the density of states): 41 s on 16 vCPUs (Intel Xeon).", "Together these used 33 vCPU-minutes."]}}